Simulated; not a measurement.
{"property": "binding of a point defect to a dislocation", "host": "Si", "host_structure": "diamond-cubic", "dislocation": "90° Shockley partial", "burgers_vector": "1/6⟨112⟩, 2.22 Å long", "line": "⟨110⟩", "glide_plane": "{111}", "form": "glide set, with the single-period reconstruction, which in r²SCAN lies 0.06 eV/Å above the lowest form found", "defect": "interstitial Au", "series": ["Interstitials at the 90° Shockley partial (single period) in Si, by defect", "Interstitial Au at the dislocations of Si, by dislocation", "Interstitial Au at the 90° Shockley partial (single period) in diamond-cubic elements, by host"], "definition": "The defect's energy in the perfect crystal less that at its best place found at the core, each over the same cell without it, so that a positive value means attraction. The defect is defined by the atoms added and removed, and may take any shape. The main value has the Fermi level at the middle of each method's own gap, and on each side the charge that HSE06 makes stable there, among those found. The cores' own bands keep their filling.", "cell": "A periodic cell of 576 atoms, 15.4 Å long along the line, has two straight dislocations of opposite sign, joined by a ribbon of intrinsic stacking fault. Each lies 19 Å from the nearest other, and the cell was strained to cancel its mean stress, except along the line. One dislocation takes the defect.", "method": "Plane-wave PAW DFT in our DFT code, at 0 K, with no vibrations or spin–orbit coupling. Every run has a cutoff of 330 eV (the middle of its fade, and below the program's default for many elements) and Gaussian smearing of 0.01 eV. r²SCAN relaxed the structures, at its own lattice. The values in HSE06 and a dielectric-dependent r²SCAN hybrid (8.5% exact exchange, which is 1/ε∞ in r²SCAN) are single points on those. Each supercell's energy follows our DFT code's search for lower electronic states, magnetic ones included. The reference is a perfect supercell of 576 atoms with the same length along the line. Forces are under 0.02 eV/Å, at the k-point (¼, ¼, ¼). Charged cells have Kumagai and Oba's correction, with r²SCAN's static permittivity (a mean of 11.7), and the two cells are aligned by the potential at the atoms farthest from the cores. A charge counts only where our own test finds its carriers bound to the defect, and not spread through the cell or along a core. A carrier that only a hybrid's own relaxation would trap is missed.", "search": "At the core the learned potential PET-MAD made 96 relaxations, from unlike hollows and other places and from random leaps. At each charge of the main search another learned potential relaxed 76 starts. In 168 more in all, the interstitial had changed places with a near atom. DFT relaxed 30 structures: the lowest of those, and at other charges its own lowest. The perfect crystal was searched likewise, with 14 in DFT.", "known_errors": "This kind of calculation missed its small check against measurements. In Si, r²SCAN binds neutral O 44% and neutral B 90% more strongly than measured, and neutral Au 53% more weakly, though measurements average over sites. A weaker check of sites, mostly against images of nitride alloys, passed with 9 of 10: in eight cases in GaN, AlN and diamond (four from one experiment) r²SCAN puts the solute on the observed side of the core, as its size alone would, and in GaN it picks the dislocation that gathers more Al, but not the one that gathers more Mg. Binding energies in other hosts, and the charge levels, are unchecked. In 15 repeats, a cell with 1.8 times the atoms changed r²SCAN's binding by 0.025 eV (3%) on average, and by up to 0.08 eV (20%) for a charged dopant in GaAs. In 5, a longer line changed it by 0.016 eV (1%) on average. In 29 random cases, two searches from different seeds, one twice as wide and neither with exchanges of atoms, gave main values within 0.05 eV in 25. For a vacancy and an interstitial in SiC they differed by 0.6 and 0.7 eV (19 and 66%). In 6 cases the energy at some charge differed by over 0.1 eV, so the other charges and the levels are less sure. On 67 bindings in 14 semiconductors, r²SCAN in VASP differed by 0.024 eV (2%) on average, and at most by 0.18 eV (43%), for Cu in InP. That leaves out five in which VASP ended in another spin state, and those in which it gave no value. In 58 tests of r²SCAN, PBEsol and RPBE on small cells, these settings gave forces within 0.5% of those at 600 eV with the default cores.", "doubts": ["Some of these results are doubtful; see the notes after them."], "charge": {"at_the_core": 1, "in_the_perfect_crystal": 1}, "binding_energy_eV": {"r²SCAN": 1.5, "HSE06": 1.49, "dielectric-dependent r²SCAN hybrid": 1.49}, "agreement": "All find attraction. They span 0.01 eV, or 1% of their mean size.", "by_charge": {"+1": {"r²SCAN at the core": "6 Si at 2.40–2.95 Å, 0.0 μB", "r²SCAN in the perfect crystal": "6 Si at 2.45 Å, 0.0 μB", "binding_eV": {"r²SCAN": 1.5, "HSE06": 1.49}}, "0": {"r²SCAN at the core": "6 Si at 2.43–2.81 Å, 1.0 μB", "r²SCAN in the perfect crystal": "10 Si at 2.49–2.81 Å, 1.0 μB", "binding_eV": {"r²SCAN": 1.64}}, "−1": {"r²SCAN at the core": "5 Si at 2.36–2.71 Å, 0.0 μB", "r²SCAN in the perfect crystal": "5 Si at 2.29–2.59 Å, 0.0 μB", "binding_eV": {"r²SCAN": 2.1, "HSE06": 2.1}}, "−3": {"r²SCAN at the core": "leaves electrons in a band", "r²SCAN in the perfect crystal": "leaves electrons in a band"}}, "charge_levels": {"about": "Transitions between the charges that count, in eV above the perfect crystal's valence edge, so with no shallow, hydrogen-like ones. HSE06 has only the charges that r²SCAN makes stable in or near its gap, at the core or in the crystal. The core's are given only within the window in which the clean core stays neutral, as judged by the clean array's bands and by opening a bond to trap two carriers.", "r²SCAN": {"crystal's_gap": 0.77, "in_the_perfect_crystal": {"+1/0": 0.68, "0/−1": 0.7}, "window": [0.08, 0.59], "at_the_core": {"+1/−1": 0.39}, "binding_eV_with_the_Fermi_level_at_the_window's_ends": [1.5, 1.91]}, "HSE06": {"crystal's_gap": 1.15, "in_the_perfect_crystal": {"+1/−1": 0.95}, "window": [0.1, 0.98], "at_the_core": {"+1/−1": 0.65}, "binding_eV_with_the_Fermi_level_at_the_window's_ends": [1.49, 2.1]}}, "by_place": {"about": "r²SCAN's binding at each unlike place that it relaxed, with the charge +1 there and in the perfect crystal.", "columns": ["x from the core's middle (Å)", "y", "the clean site's volume (% over the crystal's)", "nearest atoms", "binding (eV)"], "rows": [[0.1, 0.0, -0.1, "6 Si at 2.40–2.95 Å", 1.5], [0.1, 0.1, -0.1, "5 Si at 2.38–2.84 Å", 1.39], [3.3, 1.6, 1.7, "6 Si at 2.39–2.84 Å", 1.31], [3.5, 1.1, 1.7, "6 Si at 2.40–2.79 Å", 1.24], [0.4, 0.2, -0.1, "5 Si at 2.34–2.72 Å", 1.14], [-0.2, 1.1, 2.1, "7 Si at 2.42–2.81 Å", 1.13], [-2.7, -0.5, -0.6, "5 Si at 2.32–2.87 Å", 1.11], [-1.5, 1.3, 2.7, "6 Si at 2.35–2.69 Å", 0.95], [0.1, 1.3, 2.7, "7 Si at 2.43–2.88 Å", 0.89]]}, "structures_in_r²SCAN": {"about": "Of the main states. Atoms are given in Å from the guest, with z along the line, and at the core y normal to {111}. The crystal's nearest neighbours are 2.36 Å apart. An interstitial's clean site is the six nearest atoms of the clean cell. A Löwdin charge depends on its basis, and suits only a comparison of the two places.", "clean_core": {"period_ang": 3.85, "in_7.70_ang_of_line": {"rings_of_3_4_5_or_7_atoms": {"5": 2, "7": 6}, "atoms_without_their_four_usual_neighbours": {}}, "shortest_and_longest_bonds_ang": {"Si–Si": [2.31, 2.45]}, "least_and_greatest_bond_angle_deg": [97, 134]}, "at_the_core": {"ang_from_the_core's_middle": 0.1, "side": "level with its middle", "clean_site's_Voronoi_volume_percent_over_the_crystal's": -0.1, "electron's_potential_energy_at_the_clean_site_over_the_far_atoms'_eV": -0.1, "nearest_atoms": "6 Si at 2.40–2.95 Å", "host_atoms_that_moved_over_0.3_bonds": 2, "Lowdin_charge_e": 0.64, "moment_added_to_the_cell_muB": 0.0, "charge_correction_eV": 0.06, "atoms": ["Au 0.00 0.00 0.00", "Si 0.89 -0.66 2.13", "Si 2.30 0.53 -0.49", "Si -2.26 -0.63 -1.20", "Si -2.36 0.37 1.11", "Si 1.37 -0.36 -2.41", "Si -0.88 0.43 -2.78", "Si -1.33 -0.64 2.98", "Si -1.69 -2.87 -0.67", "Si 1.88 2.85 -0.47", "Si -1.78 2.69 1.35", "Si 1.54 -2.84 1.54", "Si 0.58 3.42 1.45", "Si -0.61 -3.66 1.30", "Si 1.58 -2.73 -2.38", "Si -1.51 2.74 -2.52"]}, "in_the_perfect_crystal": {"nearest_atoms": "6 Si at 2.45 Å", "host_atoms_that_moved_over_0.3_bonds": 0, "Lowdin_charge_e": 0.77, "moment_added_to_the_cell_muB": 0.0, "charge_correction_eV": 0.06, "atoms": ["Au 0.00 0.00 0.00", "Si -1.81 -1.28 1.04", "Si 1.81 1.28 -1.04", "Si -0.60 -2.13 -1.04", "Si 0.60 2.13 1.04", "Si 1.81 -1.28 -1.05", "Si -1.81 1.28 1.05", "Si 1.65 -1.17 2.85", "Si -1.65 1.17 -2.85", "Si 1.69 1.21 2.91", "Si -0.57 -1.99 2.92", "Si -1.69 -1.21 -2.92", "Si 0.57 1.99 -2.92", "Si 2.82 -1.99 0.96", "Si -2.82 1.99 -0.96"]}}, "notes_on_the_results": {"doubts": ["With the guest taken out again, the dislocation relaxed up to 0.42 eV below the clean cell in r²SCAN. In every method such a fall is taken off the binding of each state whose core has changed in that way, which for the main one is 0.32 eV in r²SCAN, 0.33 eV in HSE06 and 0.33 eV in the dielectric-dependent r²SCAN hybrid. A state that is only about halfway there is unsure by the whole fall, and a level includes any difference between its two charges' falls."]}, "run_times": ["r²SCAN relaxation of the host alone in the dipole's cell, with a search for lower electronic states, in our DFT code (576 atoms): 340 s on 32 vCPUs (AMD EPYC).", "a search of a defect's sites and shapes, with the learned potential PET-MAD, 2 runs (576 atoms): 388 to 695 s each on 16 vCPUs (AMD EPYC).", "r²SCAN relaxation of the defect in the dipole's cell, with a search for lower electronic states, in our DFT code, 30 runs (577 atoms): 34 to 167 s each on one H100.", "relaxations with a learned potential, and not DFT, 16 runs (577 atoms): 4 to 28 s each on one shared H100.", "r²SCAN relaxation of the host after the guest has left, in the dipole's cell, with a search for lower electronic states, in our DFT code, 6 runs (576 atoms): 25 to 35 s each on one H100.", "HSE06 single point of the defect in the dipole's cell, with a search for lower electronic states, in our DFT code, 2 runs (577 atoms): 52 to 53 s each on one H100.", "HSE06 single point of the host alone in the dipole's cell, with a search for lower electronic states, in our DFT code (576 atoms): 47 s on one H200.", "HSE06 single point of the host after the guest has left, in the dipole's cell, with a search for lower electronic states, in our DFT code (576 atoms): 46 s on one H100.", "r²SCAN relaxation of carriers that the clean core traps, in the dipole's cell, with a search for lower electronic states, in our DFT code, 2 runs (576 atoms): 328 to 1,663 s each on 32 vCPUs (AMD EPYC).", "dielectric-dependent r²SCAN hybrid single point of the defect in the dipole's cell, with a search for lower electronic states, in our DFT code (577 atoms): 67 s on one H100.", "dielectric-dependent r²SCAN hybrid single point of the host alone in the dipole's cell, with a search for lower electronic states, in our DFT code (576 atoms): 59 s on one H200.", "dielectric-dependent r²SCAN hybrid single point of the host after the guest has left, in the dipole's cell, with a search for lower electronic states, in our DFT code (576 atoms): 63 s on one H100.", "r²SCAN relaxation of the host alone in the perfect supercell, with a search for lower electronic states, in our DFT code (576 atoms): 321 s on 32 vCPUs (AMD EPYC).", "r²SCAN relaxation of the defect in the perfect supercell, with a search for lower electronic states, in our DFT code, 14 runs (577 atoms): 32 to 75 s each on one H100.", "HSE06 single point of the defect in the perfect supercell, with a search for lower electronic states, in our DFT code, 3 runs (577 atoms): 52 to 58 s each on one H100.", "HSE06 single point of the host alone in the perfect supercell, with a search for lower electronic states, in our DFT code (576 atoms): 47 s on one H100.", "dielectric-dependent r²SCAN hybrid single point of the defect in the perfect supercell, with a search for lower electronic states, in our DFT code (577 atoms): 65 s on one H100.", "dielectric-dependent r²SCAN hybrid single point of the host alone in the perfect supercell, with a search for lower electronic states, in our DFT code (576 atoms): 56 s on one H200."]}